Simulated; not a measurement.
{"formula": "Rb4KCe3Se8", "space_group": "R-3m", "property": "electric field gradients and quadrupole couplings", "method": {"name": "r²SCAN+rVV10", "program": "dft", "known_error": "In our tests on 74 crystals, none a known magnet or with a U, 83 quadrupole couplings lay typically 10% from the measured ones, but small ones can be far off, and in four salts with nearly degenerate d orbitals Fe's Mössbauer splittings were mostly 1.6 to 3 times too large."}, "notes": ["The gradients are for atoms at rest. Vzz is the tensor's principal value of largest size. A coupling is the size of eQVzz/h, for the isotope's tabulated quadrupole moment Q (Stone, IAEA, INDC(NDS)-0833, 2021). A site's number counts its element's sites in the structure's order.", "Spin–orbit coupling is left out, which can move the gradients at and beside Ce. In our tests it moved some heavy elements' by next to nothing, and Bi's in Bi₂Se₃ by over half.", "The gradients are those of the magnetic state, whose order, uneven filling of the orbitals or slight distortion can give a site a gradient or an asymmetry that the structure's symmetry forbids. Where it makes a site's atoms differ, the largest is given. An NQR line leaves out the hyperfine field of that order, which would split it.", "The remaining notes are on the crystal's structure and ground state.", "r²SCAN leaves the 4f electron of trivalent Ce at the Fermi level, which can make an insulator a metal. A partly filled 4f shell has several states in r²SCAN, and a calculation can end in one that is up to 0.1 eV per atom above the lowest.", "r²SCAN+rVV10 can give a metal moments that are too large, or that the real one lacks, and can choose the wrong order."], "caution": "The crystal's structure or ground state is in some doubt; see the notes after the results.", "structure": {"cell": {"a": 8.784, "c": 23.435}, "sites": [["Rb", "3a", 0, 0, 0], ["Rb", "9e", 0.5, 0, 0], ["K", "3b", 0, 0, 0.5], ["Ce", "9d", 0.5, 0, 0.5], ["Se", "6c", 0, 0, 0.2334], ["Se", "18h", 0.1531, 0.8469, 0.1004]], "relaxed_in": "r²SCAN+rVV10", "starting_structure": "a calculated one from the Alexandria database"}, "values": {"sites": {"Rb1": {"Vzz_1e21_V_per_m2": -5.9, "asymmetry": 0.0, "isotope": "87Rb", "quadrupole_coupling_size_MHz": 19.1, "highest_NQR_line_MHz": 9.53}, "Rb2": {"Vzz_1e21_V_per_m2": -3.8, "asymmetry": 0.34, "isotope": "87Rb", "quadrupole_coupling_size_MHz": 12.3, "highest_NQR_line_MHz": 6.24}, "K": {"Vzz_1e21_V_per_m2": 1.25, "asymmetry": 0.0, "Vzz_axis": "along c", "isotope": "39K", "quadrupole_coupling_size_MHz": 1.83, "highest_NQR_line_MHz": 0.913}, "Ce": {"Vzz_1e21_V_per_m2": null}, "Se1": {"Vzz_1e21_V_per_m2": -0.95, "asymmetry": 0.0}, "Se2": {"Vzz_1e21_V_per_m2": -5.65, "asymmetry": 0.05}}}, "ground_state": {"method": "r²SCAN+rVV10", "program": "dft", "energy_above_hull_meV_per_atom": 19, "magnetic_order": "ferromagnetic", "kind_of_order_is_decided_in_this_method": false}, "notes_on_the_results": {"notes": ["In 10²¹ V/m², Vzz comes out as +8.95 (asymmetry 0.25) at Ce. That isn't given as a value, since the f shell may be partly filled, and this calculation can't be relied on for which of its orbitals are filled.", "At Rb1, Rb2, Se1 and Se2, a coarser mesh of k-points may change the gradient by up to a quarter, or by 0.04 × 10²¹ V/m² where it is small.", "The remaining notes are on the crystal's structure and ground state.", "The magnetic order is undecided, since the lowest states are too close to rank with confidence.", "The ground state's Fermi level lies less than 0.1 eV above a gap of about 0.6 eV, with 1 electron between them for every 16 atoms, and less than 0.1 eV below a gap of about 0.4 eV, with 2 holes between them for every 16 atoms."]}, "run_times": {"this_property": ["r²SCAN+rVV10 single point with electric field gradients, 2 runs (16 atoms, spin-polarised): 3.2 min (6×6×6 k-mesh) and 3.5 min (432 k-points) on 16 vCPUs (Intel Xeon)."]}}